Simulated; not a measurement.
{"material": "amorphous Tm₀.₇La₀.₃O₁.₂₉N₀.₁₄ on GaN", "family": "amorphous insulators on GaN and silicon carbide", "design": {"channel": "GaN", "host": "Tm", "guest": "La", "share": 0.3, "nitrogen": 0.1}, "what": "band alignment of amorphous Tm₀.₇La₀.₃O₁.₂₉N₀.₁₄ on GaN(0001)", "method": "The line-up is the mean of 10 stacks in r²SCAN, and the insulator's edges are the median of 6 vibrating cells in dielectric-dependent PBE0. All were quenched with the learned potential PET-MAD. The channel's edges are HSE06's, with spin–orbit coupling. The code is our DFT code, but for the channel's lattice and spin–orbit shift and the permittivity, which are VASP's. The interfaces are abrupt, with no interlayer. A stack has a gap if r²SCAN gives it over 0.3 eV at its one k-point. The others are averaged in, and the barriers are unsound if they are the majority. The optical permittivity is from r²SCAN in VASP.", "check_against_measurements": {"summary": "Barriers for holes were compared with 18 photoemission values from three groups, mostly of simple oxides on GaN. A change of insulator within one group's values was 0.63 eV off, against 1.03 eV for predicting no change, but among the metal oxides alone it was hardly better than predicting no change. Barriers for electrons failed the same check (1.6 eV off, no better than no change), and oxynitrides, the interface's own dipole and the other properties are unchecked.", "properties": {"barrier for holes": {"bar": "missed, with an error in a change of 0.63 eV, where 0.5 was allowed and predicting no change gives 1.03", "least_change_taken_as_resolved": "0.65 eV"}}, "failed": {"barrier for electrons": "an error in a change of 1.63 eV, against a bar of 0.50 and 1.60 for predicting no change"}}, "known_limit": "Against 12 measured cases on GaN and SiC, ten of this method's conduction edges were within about 0.8 eV, as often high as low. MgO's was about 3 eV too low, and that of an oxide of Al and Ti 1.5 eV too high. So a change in the barrier for electrons between insulators was no better than predicting none. Where our DFT code holds a lanthanide's 4f shell in the core, it uses pslibrary's PAW files with an added f projector. That projector was set by agreement with VASP, so a repeat in VASP isn't wholly independent.", "caveats": ["The learned potential treated Tm as Lu. DFT has Tm with its 4f shell in the core, so the edges leave out any 4f levels.", "By our own rule, a cell is partly crystallised if its cations' strongest Bragg peak is over half a perfect crystal's. Glassy ones have 0.15 to 0.4 of it, and some lie between.", "The hybrid's gaps of these glasses can miss those of real films by about 2 eV either way. Silica's is 9.9 eV against a measured 8.9 (Afanas'ev and Stesmans, 2000), and MgO's barriers on GaN are 2.3 eV for holes and 0.1 for electrons, against a measured 1.2 and 2.8 (Supardan and colleagues, 2019)."], "percent_of_stacks_with_a_gap": 90.0, "channel_gap_ev": 3.154, "values": {"electron_barrier_ev": 1.666, "hole_barrier_ev": -0.629, "insulator_gap_ev": 4.191, "density_g_cm3": 7.874, "optical_permittivity": 4.127}, "standard_errors_of_sampling": {"electron_barrier_ev": 0.162, "hole_barrier_ev": 0.149, "insulator_gap_ev": 0.097, "density_g_cm3": 0.088, "optical_permittivity": 0.04}, "partly_crystallised_but_counted_with_the_rest": {"stacks": "0 of 10", "cells_of_the_glass": "0 of 6"}, "definitions": "The barrier for holes is the channel's valence edge less the insulator's, and that for electrons is the insulator's conduction edge less the channel's. By our own rule, the glass's valence edge passes over one filled level for every 20 anions, which in oxides usually puts it 0.2 to 0.7 eV under the highest, and with nitrogen can put it further. Its conduction edge passes over up to as many empty levels that are spread over fewer than ten atoms.", "run_times": ["r²SCAN and HSE06 on the channel's crystal in our DFT code (4 atoms): 11 s on 16 vCPUs (Intel Xeon).", "melt, quench and vibrations of the glass with PET-MAD, 6 runs (97 atoms): 993 to 2,987 s each on 4 vCPUs (AMD EPYC, Intel Xeon).", "r²SCAN relaxation of the glass in our DFT code, 6 runs (97 atoms): 182 to 923 s each on 16 vCPUs (AMD EPYC, Intel Xeon).", "levels of the glass in our DFT code, once with HSE06 and twice with dielectric-dependent PBE0, 6 runs (97 atoms): 268 to 730 s each on 16 vCPUs (AMD EPYC, Intel Xeon).", "melt and quench of the insulator on the channel with PET-MAD, 10 runs (281 atoms): 1,071 to 1,629 s each on 16 vCPUs (AMD EPYC).", "r²SCAN relaxation of the stack in our DFT code, 10 runs (371 atoms): 504 to 968 s each on 16 vCPUs (AMD EPYC, Intel Xeon)."]}